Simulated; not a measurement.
{"formula": "HfTiCSb", "space_group": "P-6m2", "property": "Bader charges", "method": {"name": "r²SCAN, with Bader's analysis of the density", "program": "our DFT code", "known_error": "In our tests on over 100 crystals, our DFT code's and VASP's mean charges of an element differed by 0.01 e in the median, and by about 0.3 e at most, in perchlorates, where our DFT code's match a calculation with all the electrons."}, "notes": ["Sites are numbered by element in the order of the structure's list, and are given only where an element's atoms differ by 0.05 e or more.", "A Bader charge is not an oxidation state: in a salt it's usually smaller, and in an alloy it also counts how the atoms share the space.", "Our own script averages the atoms' charges, and gives any maximum of the density on a bond between two like atoms of a non-metal or metalloid to those atoms.", "Electrons between the atoms, as in an electride, count as an atom's unless the density has a maximum there.", "The values leave out spin–orbit coupling."], "structure": {"cell": {"a": 3.336, "c": 13.399}, "sites": [["Hf", "2g", 0, 0, 0.3292], ["Ti", "2h", "1/3", "2/3", 0.1591], ["C", "2i", "2/3", "1/3", 0.2393], ["Sb", "1a", 0, 0, 0], ["Sb", "1d", "1/3", "2/3", 0.5]], "relaxed_in": "r²SCAN", "starting_structure": "a calculated one from the Open Quantum Materials Database"}, "values": {"mean_charges_e": {"Hf": 1.67, "Ti": 1.52, "C": -2.18, "Sb": -1.0}, "charges_of_unlike_sites_e": {"Sb1": -0.96, "Sb2": -1.04}, "mean_basin_volumes_Å3": {"Hf": 13.3, "Ti": 9.8, "C": 14.5, "Sb": 26.9}}, "ground_state": {"method": "r²SCAN", "program": "our DFT code", "energy_above_hull_meV_per_atom": 42, "magnetic_order": "none"}, "run_times": {"this_property": ["Our DFT code, r²SCAN single point with Bader charges (8 atoms, 900 k-points): 35 s on 4 vCPUs (Intel Xeon)."]}}